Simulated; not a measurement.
{"formula": "LiCuPuSe3", "space_group": "Cmcm", "property": "refractive index and optical absorption", "method": {"name": "r²SCAN by independent particles, moved to HSE06's gap, without excitons, local fields, phonons or spin–orbit coupling", "program": "dft", "known_error": "We have no test on magnets, and in our tests on 54 other crystals with direct gaps over 1.2 eV, it missed the refractive index measured below the gap by 3% on average."}, "notes": ["Spin–orbit coupling, which is left out, splits a partly filled f shell, and may change the gap and this spectrum markedly.", "The onsets share the error of HSE06's gap. We have no test on such magnets, and in our tests on four magnetic dioxides of actinides HSE06 missed the measured gap by 0.3 eV on average.", "The remaining notes are on the crystal's structure and ground state.", "A partly filled 5f shell has several states in r²SCAN, and a calculation can end in one that is up to 0.1 eV per atom above the lowest, with another gap and another ranking of the magnetic orders.", "r²SCAN puts the filled 5f levels of plutonium too high and the empty ones too low, so the real gap may be much wider than r²SCAN's.", "r²SCAN can choose the wrong magnetic order, or give one to a crystal that really has none."], "caution": "Some of these results are doubtful; see the notes after them.", "structure": {"cell": {"a": 4.007, "b": 12.897, "c": 10.666}, "sites": [["Li", "4c", 0, 0.2243, 0.25], ["Cu", "4c", 0, 0.5221, 0.25], ["Pu", "4a", 0, 0, 0], ["Se", "4c", 0, 0.912, 0.25], ["Se", "8f", 0, 0.3597, 0.5765]], "relaxed_in": "r²SCAN", "starting_structure": "a calculated one from the Open Quantum Materials Database"}, "values": {"refractive_index_at_long_wavelengths": 3.35, "electronic_permittivity": 11.4, "refractive_index_at_589_nm": 2.27, "refractive_index_at_589_nm_by_polarisation": {"along a": 2.39, "along b": 3.17, "along c": 1.24}, "birefringence_at_long_wavelengths": 0.925, "birefringence_at_589_nm": 1.923, "abbe_number": null, "onset_of_direct_absorption_at_1_per_μm_eV": 0.94, "onset_above_band_gap_eV": 0.28, "onset_of_direct_absorption_at_10_per_μm_eV": 1.06, "direct_absorption_at_589_nm_per_μm": 23, "efficiency_of_an_ideal_solar_cell_0.5_μm_thick_by_direct_absorption_percent": 18.1}, "ground_state": {"method": "r²SCAN", "program": "dft", "energy_above_hull_meV_per_atom": 22, "magnetic_order": "antiferromagnetic"}, "notes_on_the_results": {"notes": ["Every transition is moved up by 0.48 eV, which makes the least direct gap 0.82 eV, as in HSE06. The band gap in HSE06 is 0.66 eV, and without phonons nothing is absorbed between the two.", "The transition across r²SCAN's least direct gap is forbidden or nearly so: its Kane energy 2|p|²/m is under 0.01 eV. No transition at that point up to 3.0 eV higher has a mean Kane energy of 1 eV.", "Some polarisation reaches 1 per μm at 0.92 eV, and at 1.20 eV all of them do, a spread of 0.28 eV. By axis, it is first reached at 0.92 eV along a, 1.20 eV along b and 0.95 eV along c.", "Up to 8 eV, the mean ε₂, smoothed by 0.1 eV, has peaks of 11 at 1.5 eV and 7.0 at 4.0 eV.", "Light of 589 nm lies above the direct gap, so the index there is the real part of a complex one, which we haven't tested and which can change fast with the wavelength. The mean index doesn't rise from 656 nm to 486, where it is 2.69 and 2.43, so it has no Abbe number.", "The mean indices, the absorption, its onsets and the efficiency are from n and k averaged over the three principal polarisations, whose permittivities are the eigenvalues of the complex tensor. The electronic permittivity is the mean of those eigenvalues in the static limit, and so needn't be the mean index squared. At 589 nm the three polarisations have indices of 1.24, 2.39 and 3.17, and coefficients 4πk/λ of 35, 16 and 18 per μm. Where the polarisations differ much, a real film or powder can be far from their mean, depending on its grains' size and orientation. Strong transitions at lower photon energies push at least one polarisation's ε₁ near or below zero there. Local fields and those transitions' lifetimes would move and weaken that resonance, so the values at this wavelength are only rough.", "Sunlight (AM1.5G) offers 61.1 mA/cm² above the band gap of 0.66 eV, of which a film 500 nm thick on a mirror, with no reflection at its front, absorbs 51.6 by direct transitions. With only the radiative loss of a perfect absorber with that gap, a film's efficiency would be 18.1%. That is as uncertain as the absorption near the edge.", "The shift exceeds the gap that it corrects, so the strength of the absorption near the edge is uncertain. Where that absorption is strong, the index is uncertain too, even at long wavelengths. In a magnet one shift for all transitions is crude, and those within an ion's own shell, which colour many such crystals, are missing. With Pu, spin–orbit coupling could lower the edge by anything from almost nothing to about 1.2 eV, and no value from this spectrum is corrected for that. If p, d or f levels of Pu form a band edge, spin–orbit coupling mixes them, which can brighten a weak or forbidden transition, though not one that parity forbids, and can shrink the spread between polarisations. r²SCAN misplaces the f levels of Pu, so the transitions from or to them are unreliable.", "The remaining notes are on the crystal's structure and ground state.", "The ground state's moments on plutonium are the spins alone, without the orbital moments that spin–orbit coupling brings. The real moments on plutonium, and their order, may be quite different, or they may vanish.", "The ground state's band edges weren't searched for again with spin–orbit coupling, so its gap with that may be too wide."]}, "run_times": {"this_property": ["HSE06 single point with band energies, 6 runs (24 atoms, 12 k-points, spin-polarised): from 11 min to 25 min (both of those: bands at 5 k-points) on 32 vCPUs (Intel Xeon), summing to 2.0 h.", "PBEsol+U single point, 3 runs (24 atoms, 6 k-points, spin-polarised): 36 s to 7.3 min each on 4 vCPUs (Intel Xeon), summing to 9.6 min.", "PBEsol+U search for the lowest filling of the orbitals (24 atoms, 6 k-points, spin-polarised, light settings): 15 min on 4 vCPUs (Intel Xeon).", "r²SCAN single point with independent-particle optics, 2 runs (24 atoms, 90 k-points, spin-polarised): 99 s (1 k-point for the optics, 78 empty bands) and 32 min (150 empty bands, k·p interpolation between the k-points) on 16 vCPUs.", "Together these used 75 vCPU-hours."]}}